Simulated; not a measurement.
{"formula": "Zr6InC", "space_group": "R-3", "property": "magnetic ground state among collinear orders", "method": {"name": "r²SCAN", "program": "dft", "known_error": "On metals with no moment on V to Ni or in an f shell in our tests, it told rightly whether a magnet has a net moment or is an antiferromagnet in 4 of 7, gave moments to 7 of 18 that have no magnetic order, and made weak magnets' moments several times too large. Its competing phases and elements may have used any of our builds. Put on one zero, their energies agreed within 0.13 meV per atom in nine of ten, but about one magnetic run in fifty ended in another state."}, "notes": ["The moments are spins alone, and a site's is that within a sphere whose radius is about 0.4 of its atom's shortest bond.", "The polarisation is averaged over about 0.1 eV."], "caution": "Some of these results are doubtful; see the notes after them.", "values": {"magnetic_order": "ferromagnetic", "kind_of_order_is_decided_in_this_method": false, "net_moment_μB_per_formula_unit": 1.06, "magnetisation_T": 0.073, "site_moments_μB": {"Zr": 0.06}, "spin_polarisation_at_fermi_level_percent": 12, "list_of_orders": [{"order": "parallel spins", "energy_meV_per_magnetic_atom": 0}, {"order": "no moments", "energy_meV_per_magnetic_atom": 4.5}]}, "structure": {"cell": {"a": 8.648, "c": 7.805}, "sites": [["Zr", "18f", 0.0733, 0.245, 0.6616], ["In", "3a", 0, 0, 0], ["C", "3b", 0, 0, 0.5]], "relaxed_in": "r²SCAN", "starting_structure": "a calculated one from the Alexandria database"}, "ground_state": {"method": "r²SCAN", "program": "dft", "energy_above_hull_meV_per_atom": 80}, "notes_on_the_results": {"notes": ["By their coarse meshes of k-points, the list's energies can be several meV off.", "The magnetic order is undecided, since the lowest states are too close to rank with confidence. One of them has no moments, and the values are for another. DFT often gives a metal weak moments that the real one lacks, so this one's may not be real.", "No state is clearly lower than this one, of those found from seven collinear starts. The list's distances and energies, per Zr, are from rougher runs with fewer k-points, on the structure relaxed from parallel spins. With the two compared states relaxed and with the full k-points, the best other state lies 3.8 meV per Zr higher. One rougher run, whose opposed spins are slight within the atomic spheres, ended 3.2 meV per Zr above parallel spins, and isn't counted among the other states."]}}